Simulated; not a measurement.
{"formula": "MnPt5As", "space_group": "P4/mmm", "property": "optical response and colour of a metal", "method": {"name": "r²SCAN", "program": "dft", "known_error": "In our tests on 21 metals, its reflectance near 633 nm missed the measured one by 4 percentage points in the median, but by 19 to 28 in copper, TiN and AuAl₂, and in an earlier test by 38 in VN."}, "notes": ["The spectrum is that of independent particles, without local fields or spin–orbit coupling. The free electrons' damping isn't calculated, but taken as 0.1 eV. The transitions between bands are smeared by 0.1 eV, and their lifetimes, which would smooth peaks and dips, are left out.", "A reflectance is a flat surface's at normal incidence, and the colour is that of its mirror reflection in daylight. They and ε are means over polarisations. The film is free-standing and has that mean ε, and the sunlight is AM1.5G. The sphere is far smaller than the wavelength, and a value for a range is a mean over photon energy.", "These are the figures of the magnetic order that is given, and can change much with that order. The plasma energy and colour can be far off if the moments are false.", "The lowest plasmon is taken as the first energy at which ε₁ rises through zero with an ε₂ under 2, or under 5 if that zero is sharp. The strongest peak of energy loss can lie far higher. Over 8 eV ε₁ often grazes zero, so the plasmon can be many eV wide, and another zero could have counted. Its energy hasn't been tested against measurement.", "The remaining notes are on the crystal's structure and ground state.", "r²SCAN can give a metal moments that are too large, or that the real one lacks, and can choose the wrong order."], "structure": {"cell": {"a": 3.947, "c": 7.104}, "sites": [["Mn", "1a", 0, 0, 0], ["Pt", "1c", 0.5, 0.5, 0], ["Pt", "4i", 0, 0.5, 0.2772], ["As", "1d", 0.5, 0.5, 0.5]], "relaxed_in": "r²SCAN", "starting_structure": "a calculated one, made by putting other elements into a structure from the Materials Project or the Crystallography Open Database and relaxing it with the learned potential PET-OMat"}, "values": {"unscreened_plasma_energy_of_free_electrons_eV": 4.92, "least_unscreened_plasma_energy_over_polarisations_eV": 4.82, "polarisation_of_plasmon_and_onset": "none, as they are those of the mean ε", "lowest_plasmon_eV": 22.39, "interband_onset_eV": null, "reflectance_percent": {"450 nm": 60, "550 nm": 62, "633 nm": 63, "650 nm": 63}, "permittivity_at_633_nm": {"ε1": -3.8, "ε2": 33}, "interband_ε2": {"0.5 eV": 31, "0.75 eV": 33, "1 eV": 29, "1.25 eV": 31, "1.5 eV": 40, "2 eV": 32, "3 eV": 15, "5 eV": 6.9}, "plasmonic_quality_−ε1/ε2_at_633_nm": 0.12, "colour_CIELAB": {"L*": 83, "a*": 0, "b*": 2, "C*": 2}, "sunlight_absorbed_by_an_opaque_piece_percent": 38, "daylight_through_a_10_nm_film_percent": 15, "width_of_hyperbolic_range_eV": 0.0, "absorption_of_a_small_sphere_in_water_um2_per_um3": {"400 to 700 nm": 12, "700 to 1350 nm": 3.5}, "mean_interband_ε2_from_800_to_2500_nm": 32}, "ground_state": {"method": "r²SCAN", "program": "dft", "energy_above_hull_meV_per_atom": 0, "magnetic_order": "ferromagnetic"}, "notes_on_the_results": {"notes": ["The free electrons' plasma energy is 4.92 eV (4.8 across c and 5.1 along c). The mean ε₁ first rises through zero at 0.92 eV, but with an ε₂ of 35 that is too damped to count as a plasmon. The lowest zero that is sharp, or has little loss, is the plasmon at 22.39 eV.", "Up to 8 eV, the mean ε₂ of the transitions between bands has a local peak of 41 at 1.6 eV. It is already over 1 at 0.3 eV, the lowest energy that is looked at, so no onset is given. A clear window, in which it stays under 1 just above the plasmon, is looked for only where the plasmon lies under 5 eV.", "At 633 nm, depending on the polarisation, it reflects 61% across c and 67% along c, a contrast of 6 points.", "The absorption of a small sphere of it in water has no strong, clear peak between 0.5 and 5 eV, but rises to 75 μm² per μm³ by 5 eV. The sphere's plasmon needs ε₁ near −3.5 and a small ε₂.", "From 5.98 eV to 6.42 eV, ε₁ is negative for one polarisation and positive for another, and that is the widest of several such stretches. But to count as hyperbolic it has to be larger in size than ε₂ in both, and no such range is 0.05 eV wide. Within that stretch it comes nearest at 6.24 eV, where ε is −0.39 + 5.8i across c and 0.43 + 6.4i along c."]}, "run_times": {"this_property": ["r²SCAN single point with independent-particle optics (7 atoms, 784 k-points, 196-point k-mesh for the optics, 127 bands, k·p interpolation between the k-points, spin-polarised): 1.9 min on 4 vCPUs (AMD EPYC)."]}}